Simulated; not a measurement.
{"film": "amorphous InGaZnO₄ of low density (4.75 g/cm³)", "defect": "two H in an oxygen vacancy", "method": "Plane-wave PAW DFT in VASP 6.6.1, with the potentials In_d, Ga_d_GW, Zn, O and H, at 450 eV, in a periodic amorphous cell of about 72 metal atoms, made self-consistent at the one k-point (¼, ¼, ¼). Each run begins with a rough one in PBEsol, which in a charged cell gives a BRMIX warning, as it starts from neutral atoms. Every run is a single point at a structure that r²SCAN relaxed in our DFT code, in a cell that a learned potential had quenched. A defect's structure is a minimum from a search about one site. It needn't be the lowest there, nor its charge the stable one. The cell has one defect for about 100 O, and a uniform background cancels any charge. Its O are matched to the perfect film's by the least movement, which also names any vacant site, and a distance from the defect is from the nearest of that site and its H. r²SCAN and LAK are meta-GGAs, and HSE06 is a screened hybrid. A quadrupole coupling, as NMR sees it, is C_Q = eQV_zz/h, where V_zz is the largest principal value in size of the electric field gradient at the nucleus, with the atoms at rest and no spin. η is that tensor's asymmetry, from 0 to 1, and near 1 the sign of C_Q means little. Q is 2.85783 for ²H, −25.58 for ¹⁷O, 772 for ¹¹⁵In, 107 for ⁷¹Ga and 122 for ⁶⁷Zn, in mb (Pyykkö, Mol. Phys. 116, 1328, 2018), the last good to 8%. The cores are frozen, so their polarisation is left out. The atoms described are any H, any hydroxyl's O, the nearest metal to any H on metal and, where electrons are trapped, the nearby metal or pair of metals whose spheres gain most s electrons in r²SCAN. Beside an H, those must also match the metals that hold the electrons in our DFT code. If that leaves no O or no metal, the most changed one is added, which is that within 4 Å whose 1s level the defect moves most, up or down. In, Ga and Zn count as bonded to O within 2.65, 2.35 and 2.5 Å, and to H within 2.45, 2.2 and 2.25, and H to O within 1.3.", "film's_making": "The film is modelled by 8 cubic, periodic and stoichiometric cells of 168 atoms, with no surface and no hydrogen of their own. A learned potential cooled each from a melt, at 10 K/ps from 1,900 to 700 K, in a swollen box that it then released, which left it less dense, with wider voids. r²SCAN relaxed the cells to zero pressure, though a cube keeps a shear stress of about 1 GPa, and aged them: it put a vacancy (neutral, and +2) or a proton at each O, or a hydride beside each metal atom, relaxed, undid that and relaxed again, and kept any form that was over 0.04 eV lower with no O–O or metal–metal bond. A wider search can still find lower ones. A sputtered or ALD film isn't made so, and its structure may differ.", "known_errors": "Against PySCF's r²SCAN with all electrons in 11 small molecules, the gradients at In, Ga and Zn were on average 10 to 12% too small with the usual potentials, and 2 to 4% with semicore ones, which free the next s and p shells. With either they were about 4% too small at O, and 3% too large at H. In four cells of amorphous InGaZnO₄, semicore potentials raised In's by 10%, Ga's by 9% and Zn's by 4%. No value here is corrected for that. In five defects' cells with the usual potentials, a cutoff of 600 eV or four k-points moved an element's in r²SCAN by under 1% on average. No larger cell was tried, and no second code has repeated a film.", "lab_check": "Against seven measured couplings of Zn, Ga and O in crystalline oxides and hydroxides, r²SCAN's median miss was 20%, which misses our bar of 15%, LAK's 20% and HSE06's 18%. r²SCAN's were 20 to 26% too small at three Ga, 43% at the one Zn, and up to 17% too large at three O. With semicore potentials, which we tried afterwards, its median miss was 18%. We found none at In or H, or in a film.", "series": "Quadrupole couplings: pairs of H in oxygen vacancies in amorphous InGaZnO₄ of low density (4.75 g/cm³)", "cell": {"name": "cell 8, site 99", "atoms_with_no_defect": "In24 Ga24 Zn24 O96", "side_Å": 13.98, "film's_density_g/cm³": 4.75}, "charge": "0", "hydrogen_is": "two H on metals", "metals_about_the_vacant_site_in_the_perfect_film": "In2GaZn", "atoms_within_4_Å_of_the_defect_or_described_below,_by_their_numbers_in_this_cell,_xyz_in_Å": "the vacant site: 1.07 0.89 -1.39; H 167: 0.00 0.00 0.00; H 168: 1.64 0.90 -1.40; Ga 42: -0.98 1.24 -0.34; In 16: 2.03 2.45 -0.60; Zn 61: -0.35 -1.52 1.06; In 6: 2.83 -0.41 -2.59; Zn 50: 0.11 0.44 -3.65; O 127: 1.34 -0.96 1.95; O 78: -0.18 2.93 -0.42; O 160: -2.17 0.96 1.04; O 165: 4.25 0.94 -1.73; O 131: 0.71 -1.21 -2.95; O 166: -1.62 0.81 -2.05; O 125: 0.45 -2.72 -0.18; O 132: 2.15 0.90 -4.15; O 144: 3.20 -1.54 -0.88; O 147: 1.57 3.68 -2.35; Ga 38: 1.52 0.76 2.49; O 84: 1.80 2.24 1.47; Ga 47: -0.09 -2.62 -1.89; Zn 57: 2.40 2.85 -3.87; O 158: -1.85 -1.98 2.16; Ga 31: -1.73 1.20 2.84; O 85: 3.95 3.42 -0.42; O 129: -0.07 0.87 3.47; Ga 28: -0.07 4.28 -1.70; Ga 33: 4.88 2.68 -1.80; O 101: -1.88 -2.50 -2.03; O 77: -0.72 1.83 -4.56; In 5: 5.00 -0.51 -0.43", "about_this_form": ["A wider search in r²SCAN has since found a lower form at this site and charge.", "The perfect film here is a lower form of the cell, to which the search for this defect led."], "nuclei": [{"nucleus": "²H of atom 167", "is": "an H on metal", "neighbours_(and_how_many_O_each_metal_has)": "Ga at 1.62 Å (3 O), Zn at 1.88 Å (3 O); nearest O at 2.55 and 2.59 Å", "C_Q_MHz": {"r²SCAN": 0.067, "LAK": 0.07, "HSE06": 0.068}, "η": {"r²SCAN": 0.19, "LAK": 0.19, "HSE06": 0.2}}, {"nucleus": "²H of atom 168", "is": "an H on metal", "neighbours_(and_how_many_O_each_metal_has)": "In at 1.79 Å (4 O), In at 2.13 Å (5 O); nearest O at 2.63 and 2.78 Å", "C_Q_MHz": {"r²SCAN": 0.057, "LAK": 0.06, "HSE06": 0.059}, "η": {"r²SCAN": 0.24, "LAK": 0.25, "HSE06": 0.24}}, {"nucleus": "¹⁷O of atom 160", "is": "the most changed O within 4 Å", "neighbours_(and_how_many_O_each_metal_has)": "Ga at 1.84 Å (3 O), Ga at 1.87 Å (4 O), In at 2.34 Å (5 O)", "from_the_defect_Å": 2.59, "in_the_perfect_film": "Ga at 1.83 Å (4 O), Ga at 1.89 Å (4 O), Zn at 2.06 Å (4 O)", "moved_from_there_Å": 1.19, "in_the_perfect_film_in_r²SCAN": {"C_Q_MHz": 5.19, "η": 0.53}, "C_Q_MHz": {"r²SCAN": 5.23, "LAK": 4.9, "HSE06": 5.36}, "η": {"r²SCAN": 0.4, "LAK": 0.38, "HSE06": 0.42}}, {"nucleus": "⁷¹Ga of atom 42", "is": "the nearest metal to an H on metal", "neighbours": "O at 1.84, 1.87 and 1.87 Å; H at 1.62 Å; nearest metal Zn at 3.16 Å", "from_the_defect_Å": 1.62, "in_the_perfect_film": "O at 1.83, 1.87, 1.87 and 1.88 Å; nearest metal In at 2.96 Å", "moved_from_there_Å": 0.5, "in_the_perfect_film_in_r²SCAN": {"C_Q_MHz": 14.2, "η": 0.53}, "C_Q_MHz": {"r²SCAN": 10.6, "LAK": 10.4, "HSE06": 10.6}, "η": {"r²SCAN": 0.86, "LAK": 0.88, "HSE06": 0.9}}, {"nucleus": "¹¹⁵In of atom 16", "is": "the nearest metal to an H on metal", "neighbours": "O at 2.09, 2.16, 2.19 and 2.27 Å; H at 1.79 Å; nearest metal Ga at 2.99 Å", "from_the_defect_Å": 1.79, "in_the_perfect_film": "O at 2.10, 2.13, 2.17, 2.19, 2.36 and 2.43 Å; nearest metal Ga at 2.96 Å", "moved_from_there_Å": 0.15, "in_the_perfect_film_in_r²SCAN": {"C_Q_MHz": 249, "η": 0.15}, "C_Q_MHz": {"r²SCAN": 189, "LAK": 189, "HSE06": 197}, "η": {"r²SCAN": 0.73, "LAK": 0.74, "HSE06": 0.71}}], "other_atoms_within_4_Å": {"columns": "the atom (and its neighbours), its distance from the defect in Å, C_Q in MHz in the perfect film in r²SCAN, the same here in r²SCAN, LAK and HSE06, and η here in r²SCAN", "rows": ["Zn 61 (3 O and 1 H, was 4 O) 1.88 23.3 31.2 31.3 31.4 0.68", "In 6 (5 O and 1 H, was 6 O) 2.13 214 216 213 228 0.42", "Zn 50 (4 O, was 5 O) 2.50 -30.9 -44.4 -44.5 -46.6 0.76", "O 127 (Ga2Zn) 2.55 5.06 5.05 4.69 5.23 0.87", "O 78 (InGa2) 2.58 -4.89 -5.77 -5.50 -5.90 0.65", "O 165 (In2Ga, was In3Ga) 2.63 3.19 5.30 4.88 5.53 0.39", "O 131 (InGaZn2) 2.64 -2.42 -2.64 -2.46 -2.73 0.83", "O 166 (In2GaZn) 2.74 3.16 2.60 2.44 2.77 0.67", "O 125 (InGaZn) 2.76 5.53 5.07 4.68 5.26 0.07", "O 132 (In2Zn2) 2.80 2.71 -1.99 1.79 -2.23 0.96", "O 144 (In3) 2.94 5.76 5.52 5.04 5.81 0.73", "O 147 (InGaZn) 2.95 4.83 5.00 4.64 5.17 0.54", "Ga 38 (4 O) 3.01 -20.0 -20.0 -20.0 -20.8 0.34", "O 84 (InGaZn) 3.17 6.27 6.25 5.88 6.43 0.29", "Ga 47 (4 O) 3.23 17.2 21.2 21.2 22.2 0.66", "Zn 57 (4 O) 3.24 -20.4 -18.6 -18.9 -19.4 0.89", "O 158 (InZn2) 3.47 6.06 6.02 5.54 6.18 0.34", "Ga 31 (4 O) 3.54 28.9 -18.2 -18.1 -19.0 0.91", "O 85 (InGaZn) 3.56 4.52 5.14 4.77 5.31 0.32", "O 129 (Ga2Zn) 3.58 4.76 5.34 5.04 5.49 0.75", "Ga 28 (4 O) 3.59 21.0 22.9 22.8 23.8 0.44", "Ga 33 (4 O) 3.72 -26.4 -25.2 -25.0 -26.4 0.65", "O 101 (InGa2) 3.73 4.85 4.90 4.55 5.05 0.40", "O 77 (In2Zn) 3.76 4.87 4.91 4.44 5.18 0.72", "In 5 (5 O) 3.77 -107 -150 -149 -159 0.57"]}, "run_times": ["r²SCAN ground state, with core levels and field gradients, in VASP, 2 runs (168 to 169 atoms): 783 to 892 s each on 16 vCPUs (AMD EPYC, Intel Xeon).", "LAK ground state, with core levels and field gradients, in VASP (169 atoms): 994 s on 16 vCPUs (Intel Xeon).", "HSE06 ground state, with core levels and field gradients, in VASP (169 atoms): 3,420 s on 16 vCPUs (AMD EPYC)."]}